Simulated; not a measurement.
{"formula": "LaGaO3", "space_group": "R-3c", "property": "barrier to an ion's migration", "of": {"ion": "La", "charge": 3, "mechanism": "vacancy", "path": "the easiest"}, "method": {"name": "r²SCAN in a supercell, on paths from nudged elastic bands in the learned potential PET-MAD", "program": "The DFT code, with UPET 0.3.1 and ASE 3.30 for the paths"}, "notes": ["The barrier is the least energy, above the lowest form of one isolated vacancy, at which the hops that were found join into an endless path. The energy to make the vacancy, its binding to other defects, and zero-point motion are left out.", "The supercell has 80 atoms and repeats every 11.0 Å, with the crystal's lattice held. The vacancy is made by removing La³⁺, against a uniform background charge, so no polaron goes with it. A real vacancy may take a lower charge than that.", "The potential's own values and the size corrections come from structures that the learned potential PET-MAD relaxed and DFT didn't. The potential was trained on r²SCAN, and has no notion of charge.", "Each energy has its own size correction, for the strain between the defect and its periodic copies, which the potential finds in a cell of 320 atoms. By a sum over point charges, the charge's interaction with its copies makes the barrier too high by about 1.9 eV divided by the static permittivity, which wasn't calculated.", "Fixed settings of the search for hops, unless a run says otherwise: BFGS relaxes the defect's forms to 0.015 eV/Å or for 150 steps, whichever comes first. A band starts with 5 to 9 images between its ends, and has springs of 1 eV/Å² and the improved tangent. FIRE moves it to 0.3 eV/Å or for 25 steps, and then, with its top image climbing and looser limits for the others, to 0.04 eV/Å or for 80 steps. A band that passes a resting place is split there. A top image that hasn't settled is then moved on its own, by BFGS. A hop is given up if its ends relax to other places, if over 0.12 eV/Å is left on its top image, or if an atom jumps over 2.2 Å between images. In a larger cell BFGS relaxes each form and saddle to 0.01 eV/Å or for 110 steps, with a saddle kept from moving along its band. Any band still running 120 minutes into the search is stopped, and so is any relaxation at 180 minutes.", "Fixed settings of DFT's correction of a hop: it takes up to 10 quasi-Newton steps, which start from the potential's force constants and move no atom over 0.2 Å. They end once the next is predicted to change the energy by under 0.02 eV, or 0.06 after the last that is allowed, and that change is added. A saddle whose first forces reach 0.15 eV/Å (rms) is also tested by a step off it.", "The remaining notes are on the crystal's structure and ground state.", "The gap in r²SCAN is typically 20 to 30% too narrow, by our tests."], "caution": "Some of these results are doubtful; see the notes after them.", "structure": {"cell": {"a": 5.531, "c": 13.351}, "sites": [["La", "6a", 0, 0, 0.25], ["Ga", "6b", 0, 0, 0], ["O", "18e", 0.4389, 0, 0.25]], "relaxed_in": "r²SCAN", "starting_structure": "a calculated one from the Materials Project"}, "values": {"barrier_eV": 3.57, "path_crosses_the_crystal": "in all three directions", "hops_calculated_in_DFT": [{"between": "two La sites", "length_Å": 3.89, "direction": "along ⟨2 −2 1⟩", "saddle_above_the_lowest_form_eV": 3.57}], "neighbours_of_the_moving_ion": {"at_the_limiting_saddle": "4 O at 2.24 to 2.28 Å and 4 Ga at 2.95 Å", "nearest_other_atom_there": "O at 2.99 Å", "nearest_O_there_had_they_not_moved": "1.72 to 2.20 Å", "nearest_O_when_it_is_on_its_lattice_site": "9 at 2.43 to 2.76 Å"}, "size_correction_in_the_barrier_eV": -0.13, "by_the_learned_potential_alone": {"barrier_eV": 3.52, "energies_along_the_limiting_hop_without_size_correction_eV": [0.0, 0.4, 1.36, 2.77, 3.65, 2.74, 1.35, 0.4, 0.0], "limiting_hop_bows_by_Å": 0.0}}, "ground_state": {"method": "r²SCAN", "program": "dft", "energy_above_hull_meV_per_atom": 0, "magnetic_order": "none"}, "notes_on_the_results": {"notes": ["In PET-MAD the perfect supercell is slightly unstable: relaxed from small random shifts, its atoms end up to 0.36 Å from their sites, and its energy falls by 0.7 meV per atom, or 0.06 eV in all. The hops are those of the distorted supercell, with one of each kind standing for the rest.", "On the potential's vacancy and saddle, r²SCAN found forces of 0.08 eV/Å (rms). Relaxing them in r²SCAN moved atoms by up to 0.08 Å. That took 1 step for the vacancy and 1 step for the saddle.", "The potential's own barrier is rough, as any over 3 eV is, since a potential learns few cells that are so squeezed.", "In the supercell the potential has 3.65 eV for the saddle that limits its own easiest path, and on the same structures, with no atom moved, a second potential, PET-OMat, has 3.53 eV.", "The search follows a limited number of forms and hops, and can miss a lower path. Of 3 candidate hops, 1 was followed to a saddle."]}, "run_times": {"this_property": ["The learned potential PET-MAD, relaxations and nudged elastic bands for a vacancy's hops (79 atoms, at least 1 path, minima and saddles relaxed again with 319 atoms): 2.2 min on 16 vCPUs (Intel Xeon).", "The learned potential PET-MAD, finite-difference Hessian to precondition DFT's steps, 2 runs (79 atoms): 87 to 88 s each on 4 vCPUs (AMD EPYC).", "r²SCAN single point, 4 runs (79 atoms, 1 k-point, charged cell): 24 to 37 s each on 4 vCPUs (AMD EPYC), summing to 2.0 min.", "Together these used 55 vCPU-minutes."]}}